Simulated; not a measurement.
{"formula": "BaWO4", "space_group": "P2_1/c", "property": "point defect", "of": {"defect": "Ta on W's site", "site": ["W", "4e", 0.0112, 0.1563, 0.4186]}, "method": {"name": "r²SCAN supercell at one k-point, searched from several starting structures in PBEsol, relaxed in VASP, given its energies by single points in our DFT code, corrected for its size, and set against HSE06's band edges", "program": "VASP 6.6.1 for the supercells' structures, with our DFT code for their energies, our DFT code for the band edges and the permittivity, and pydefect 0.10.1 for the correction", "known_error": "Twenty-four acceptors' levels were 0.26 eV from measured ones on average, and mostly too deep; formation energies were 0.5 eV off for Schottky and Frenkel pairs, nearly all in halides, and a like calculation of neutral oxygen vacancies was 0.8 eV off. All those tests but the oxygen vacancies' had VASP's energies for the supercells, and not our DFT code's. The cells weren't relaxed again in our DFT code, which would usually change the energies only slightly. A capture's relaxation and emission peak are more sensitive to that."}, "notes": ["Where Ta has a partly filled d or f shell, its levels are less sure, since r²SCAN misplaces such a shell.", "Spin–orbit coupling is left out, though it is strong in the 5d shell of Ta, so any level or spin that involves that shell is less sure.", "The remaining notes are on the crystal's structure and ground state.", "A real form can lie above another if it is made at high pressure or temperature. DFT can also misrank two forms, as r²SCAN puts rutile above anatase, and hcp Co above bcc.", "In a wide-gap oxide of Ti, V, Nb, Ta, Mo or W, the gap in r²SCAN is typically 0 to 15% below the measured edge of absorption, by our tests."], "caution": "Some of these results are doubtful; see the notes after them.", "structure": {"cell": {"a": 7.513, "b": 7.168, "c": 14.758, "beta": 116.23}, "sites": [["Ba", "4e", -0.0002, 0.1539, 0.1574], ["Ba", "4e", 0.4969, 0.5633, 0.8536], ["W", "4e", 0.0112, 0.1563, 0.4186], ["W", "4e", 0.4269, 0.5546, 0.5838], ["O", "4e", 0.1237, 0.0736, 0.5746], ["O", "4e", 0.1437, 0.7515, 0.7056], ["O", "4e", 0.1606, 0.1358, 0.974], ["O", "4e", 0.1779, 0.0232, 0.3875], ["O", "4e", 0.2235, 0.7264, 0.5465], ["O", "4e", 0.3797, 0.0856, 0.1718], ["O", "4e", 0.374, 0.1885, 0.83], ["O", "4e", 0.4223, 0.635, 0.4464]], "relaxed_in": "r²SCAN", "starting_structure": "a calculated one from the Materials Project"}, "values": {"host_band_gap_eV": 5.13, "stable_charges": [2, 1, -1], "further_charges_may_be_stable": true, "transition_levels": [{"charges": "+2/+1", "above_valence_band_eV": null, "below_conduction_band_eV": null}, {"charges": "+1/-1", "above_valence_band_eV": null, "below_conduction_band_eV": null}], "formation_energy_with_fermi_level_at_valence_band_top_eV": {"+2": null, "+1": null, "0": 1.81, "-1": 3.04}, "formation_energy_with_fermi_level_in_mid_gap_eV": 0.47, "growth_for_these_energies": {"favours_the_defect": "most", "chemical_potentials_from_elements_at_0_K_eV": {"Ta": -8.6, "W": -6.9}, "in_equilibrium_with": ["O₂ gas at 1000 K and 1 bar", "solid BaTa₂O₆ (structure by analogy)", "solid Ba₄Ta₂WO₁₂ (structure by analogy)"]}, "unpaired_electrons": {"+2": null, "+1": null, "-1": 0}, "capture_of_a_carrier": {"charge_before": 0, "captures": "electron", "zero_phonon_line_eV": 3.91, "relaxation_energy_eV": 1.35, "mean_phonon_energy_meV": 48, "huang_rhys_factor": 28.2, "classical_barrier_to_nonradiative_capture_eV": 1.21, "emission_peak_if_radiative_eV": 2.56, "emission_width_at_300_K_eV": 0.7}}, "ground_state": {"method": "r²SCAN", "program": "our DFT code", "energy_above_hull_meV_per_atom": 35, "magnetic_order": "none"}, "notes_on_the_results": {"notes": ["Charges from +3 to −1 were calculated, in a supercell of 96 atoms whose images lie 10.4 Å apart. There, at one mean-value k-point, away from Γ, VASP relaxed 17 defect structures with PBEsol, and then, with r²SCAN, the best at each charge that the defect held. A relaxation stops, often at its first step in the second functional, once it is predicted to gain under 4 meV more in the first or 8 meV in the second, and that gain is counted. One that runs out of steps may have up to 50 meV left. The size correction (after Kumagai and Oba) uses a static permittivity of 13.5 to 18.4 by axis. Of two sites it is on the one that is lowest at a charge of −1, by 0.05 eV in PBEsol. Its other charges were started only there, and on another site its levels may differ.", "Aligned by the mean electrostatic potential, HSE06's valence-band top lies 0.71 eV below r²SCAN's, and its conduction-band bottom 0.41 eV above r²SCAN's, whose gap is 4.02 eV with the supercell's settings. These values leave out spin–orbit coupling, which narrows the ground state's gap by 0.06 eV. Unless it is said below, a deep level stays put while those edges move, so its depth changes by that edge's shift.", "The formation energies and levels are from single points in our DFT code with r²SCAN, at the same k-point, on the structures that VASP relaxed: the perfect cell's and the defect's at charges of +3, +2, +1, 0 and −1. The elements' energies are our DFT code's too, as the chemical potentials are. The structures, the spins, the orbitals that decide which states count and the relaxation that follows a capture are VASP's. So are r²SCAN's own gap and band edges above, and the energy by which the perfect crystal traps a carrier, which therefore compares only roughly with the energies here.", "At a charge of −1, it has 6 O at 1.86 to 2.23 Å, where W had 6 O at 1.79 to 2.21 Å. At a charge of +1, it has 6 O at 1.86 to 2.04 Å, where W had 5 O at 1.79 to 2.15 Å, and lies 0.4 Å off the site, and 2 O atoms have moved 0.7 to 0.8 Å off their sites, and two O have formed a bond of 1.53 Å. At a charge of +2, with one unpaired electron and 88% of the atoms' spin on two O, it has 6 O at 1.85 to 2.20 Å, where W had 5 O at 1.79 to 2.15 Å, and lies 0.6 Å off the site, and 2 O atoms have moved 0.7 to 0.9 Å off their sites, and two O have formed a bond of 1.37 Å.", "At a charge of 0 the defect can capture an electron from the conduction-band bottom, which frees 3.91 eV. The atoms then move, by 4.3 amu^½ Å in mass-weighted distance, and give 1.35 eV to phonons, so the emission peaks at 2.56 eV. Of that relaxation, 0.33 eV is the correction for the cell's size, mostly for the ions' polarisation beyond it. The motion and its forces are only those within the cell. By the forces that set off that motion, the phonons' mean energy is 48 meV, and so the Huang–Rhys factor is 28. That makes the band 0.60 eV wide at half its height in the cold, and 0.70 eV at 300 K. The two states' parabolas cross 1.2 eV up, which is the classical barrier to capture without light. Any error in HSE06's gap passes into these energies. This capture is at the level (0/−1), 1.23 eV above the valence-band top and 3.91 eV below the conduction-band bottom. That isn't among the levels above, since the state at a charge of 0 misses being stable by 0.08 eV where it comes nearest. In that state, with one unpaired electron and 59% of the atoms' spin on one O, it has 6 O at 1.86 to 2.21 Å, where W had 6 O at 1.79 to 2.21 Å. Stiff modes rule the phonons' mean energy, so the Huang–Rhys factor is a lower bound. This isn't the light of a transition within Ta's own d or f shells, which wasn't calculated. The electron is taken from its band's edge, though by this method it first traps itself in this crystal, by 0.61 eV, which would lower the zero-phonon line by as much. In our tests in GaN, this method's emission peaks were 0.15 to 0.9 eV too low.", "O₂ is taken as no richer than at 1000 K and 1 bar, and all else is at 0 K. With the Fermi level near enough to the valence-band top, or less than 2.10 eV below the conduction-band bottom, its energy is below zero, so it would form until it had pushed the Fermi level back.", "By this method, the last hole at a charge of +2 is bound hardly more deeply, if at all, than one that traps itself in the perfect crystal, which gains 0.72 eV with its self-interaction avoided. So it may belong or pass to the host, and that charge may not be stable. This Ta has no valence electron left to give once the defect's charge is −1, so at +1 the further holes are on the host's atoms. Only the nearest neighbours are listed, so longer bonds may be left out. In such a compound of W, HSE06's gap may be too wide as well as too narrow, and the levels' depths err with it. The edges' error also passes into the formation energies of charged states, and of those with a shallow or localised carrier.", "With two or more holes, this defect may have a lower structure than the search found, since two O atoms can then bond, and not every pair was tried. So the values that this is likeliest to change aren't given, and the others are for the structures that were found.", "The remaining notes are on the crystal's structure and ground state.", "The crystal lies 35 meV per atom above another structure of this formula, one from the Materials Project in space group I4_1/a."]}, "run_times": {"this_property": ["Our DFT code, r²SCAN single point (48 atoms, 18 k-points): 12 s on 16 vCPUs (AMD EPYC).", "Our DFT code, r²SCAN single point, 6 runs (96 atoms, 1 k-point): from 58 s to 4.2 min (charged cell) on 4 vCPUs (Intel Xeon), summing to 13 min.", "Our DFT code, HSE06 single point with band energies (48 atoms, 8 k-points, bands at 1 k-point): 2.3 min on 32 vCPUs (AMD EPYC).", "Our DFT code, r²SCAN single point with band energies (48 atoms, 32 k-points, bands at 4 k-points): 16 s on 16 vCPUs (AMD EPYC).", "Our DFT code, r²SCAN DFPT Γ-point phonons, permittivity and Born charges with their ground state (48 atoms, 18 k-points, further k-points of its own for the field's response): 4.6 min on 16 vCPUs (AMD EPYC).", "pydefect, finite-size charge corrections, 20 runs: 2 to 5 s each on 4 vCPUs, summing to 57 s.", "Its runs, timed or not, include those on the perfect crystal, and any on an element, but not those behind its hull of competing phases."]}}